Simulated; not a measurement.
{"formula": "Mg3NiO4", "space_group": "Pm-3m", "property": "magnetic ordering temperature, exchange couplings and magnons", "method": {"name": "r²SCAN linear response, with a classical Monte Carlo", "program": "The DFT code and UppASD 6.0.2", "known_error": "On insulators it came within a fifth of the measured ordering temperature for 10 of 16 in our first test, but within a quarter for only 3 of 11 in a second, where it gave 0.5 to 5 times the measured one."}, "notes": ["The spins are turned slightly, with all the electrons free to relax, and the energy is mapped on E = −Σ J e·e over pairs of unit vectors, so a positive J favours parallel spins.", "The magnons are from linear spin-wave theory without anisotropy.", "The response is on a k-mesh of 125 points, with 172 empty bands and a smearing of 0.05 eV.", "The response leaves out the U with which the crystal was relaxed.", "The Curie–Weiss temperature is much rougher than an ordering temperature, and can have the wrong sign where couplings compete.", "A coupling's neighbours are the number of such pairs that an atom of its first site has, on average.", "With the same couplings, quantum spins S would have mean-field and Curie–Weiss temperatures (S + 1)/S times as large as these classical ones.", "For Cr, Mn, Fe and Ni, r²SCAN's couplings are about 1.1 to 1.7 times too strong (judging by Alaei et al., arXiv:2504.15764). Classical spins order too low, which partly hides that in the temperature.", "The remaining notes are on the crystal's structure and ground state.", "In our tests on oxides of divalent Mn or Ni, the gap in r²SCAN with a U was mostly too narrow, by up to 1.8 eV.", "r²SCAN+U can choose the wrong magnetic order, or give one to a crystal that really has none."], "structure": {"cell": {"a": 4.201}, "sites": [["Mg", "3c", 0, 0.5, 0.5], ["Ni", "1a", 0, 0, 0], ["O", "1b", 0.5, 0.5, 0.5], ["O", "3d", 0.5, 0, 0]], "relaxed_in": "r²SCAN+U (U = 2.4 eV on Ni)", "starting_structure": "a calculated one from the Materials Project"}, "values": {"neel_temperature_K": 474, "mean_field_temperature_K": 653, "curie_weiss_temperature_K": -669, "model_keeps_the_order": true, "magnon_bandwidth_meV": 192, "fastest_magnon_speed_km_per_s": 71, "mean_spins_with_what_they_induce_μB": {"Ni": 1.8}, "chief_couplings": [{"pair": "Ni–Ni", "distance_Å": 4.2, "neighbours": 6, "spins": "opposed", "J_meV": -28.5}, {"pair": "Ni–Ni", "distance_Å": 5.94, "neighbours": 12, "spins": "parallel", "J_meV": -0.5}, {"pair": "Ni–Ni", "distance_Å": 8.4, "neighbours": 6, "spins": "parallel", "J_meV": 0.7}]}, "ground_state": {"method": "r²SCAN+U", "program": "dft", "energy_above_hull_meV_per_atom": 0, "magnetic_order": "antiferromagnetic"}, "notes_on_the_results": {"notes": ["In this calculation it is an insulator.", "All of one atom's couplings add up to: Ni +169 meV. In such a sum each counts as positive where it favours this order. The model fades them out between 7 and 14 Å, and each sum is of the faded ones, though the chief couplings are given whole. In the model, parallel spins lie 171 meV per spin above this order, with the structure held.", "In the model this order is stable against every small turn, so no spiral, canting or other order lies lower."]}, "run_times": {"this_property": ["r²SCAN single point (16 atoms, 5×5×5 k-mesh, spin-polarised, light settings): 8 s on 4 vCPUs (Intel Xeon).", "r²SCAN single point with exchange couplings (16 atoms, 5×5×5 k-mesh, spin-polarised): 3.8 min on 4 vCPUs (Intel Xeon).", "UppASD, classical Heisenberg Monte Carlo temperature scan with the model's ground state and spin waves (2 spins and 170 couplings per cell, supercells of some thousands of spins): 23 s on 16 vCPUs (AMD EPYC).", "Together these used 22 vCPU-minutes."]}}